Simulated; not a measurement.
{"formula": "CuSbS2", "space_group": "Cc", "property": "Mössbauer parameters", "of": {"nucleus": "121Sb"}, "method": {"name": "r²SCAN", "program": "dft", "known_error": "In our tests its isomer shifts missed 16 measured ones by 0.5 mm/s on average, and its quadrupole couplings missed 83 measured ones of various elements, three of them Sb's, by 10% in the median."}, "notes": ["The parameters are for atoms at rest. Velocities are for the γ ray of 37.13 keV. The coupling is eQVzz, for the ground level's tabulated quadrupole moment Q of −543 mb (Stone, IAEA, INDC(NDS)-0833, 2021). A site's number counts its element's sites in the structure's order.", "The isomer shift is against InSb, from the density at the nucleus by a straight line that is fitted to the measured shifts of 16 sites. In our tests that line put InSb itself at +0.47 mm/s, and not at zero. How well it ranks similar crystals hasn't been tested.", "Spin–orbit coupling is left out, which can move the gradients at and beside Sb. In our tests it moved some heavy elements' by next to nothing, and Bi's in Bi₂Se₃ by over half.", "The remaining notes are on the crystal's structure and ground state.", "r²SCAN puts Cu's and Ag's filled d levels too high, so such a compound's gap is typically 0.6 to 1.1 eV too narrow, and can close."], "values": {"sites": {"Sb1": {"isomer_shift_mm_per_s": -4.63, "quadrupole_coupling_mm_per_s": 10.52, "Vzz_1e21_V_per_m2": -24.0, "asymmetry": 0.36, "Vzz_axis": "at 46° to its shortest bond (to S)"}, "Sb2": {"isomer_shift_mm_per_s": -4.28, "quadrupole_coupling_mm_per_s": 10.32, "Vzz_1e21_V_per_m2": -23.5, "asymmetry": 0.16, "Vzz_axis": "at 47° to its shortest bond (to S)"}}, "mean_isomer_shift_mm_per_s": -4.46}, "structure": {"cell": {"a": 11.746, "b": 4.793, "c": 12.557, "beta": 102.54}, "sites": [["Cu", "4a", 0, 0.0225, 0], ["Cu", "4a", 0.0268, 0.4784, 0.2788], ["Sb", "4a", 0.2572, 0.4473, 0.6308], ["Sb", "4a", 0.2526, 0.0689, 0.8665], ["S", "4a", 0.0998, 0.2408, 0.1577], ["S", "4a", 0.1338, 0.2724, 0.4452], ["S", "4a", 0.3715, 0.2105, 0.0506], ["S", "4a", 0.4065, 0.2588, 0.3399]], "relaxed_in": "r²SCAN", "starting_structure": "a guess, made by putting other elements into another crystal's structure, and relaxing or resizing it with learned potentials"}, "ground_state": {"method": "r²SCAN", "program": "dft", "energy_above_hull_meV_per_atom": 35, "magnetic_order": "none"}, "notes_on_the_results": {"notes": ["By Löwdin's projections, Sb1's valence shell holds 1.81 s and 2.49 p electrons, of which the p orbital along the axis of Vzz holds 0.99 electrons, and the two across it 0.75 each on average; Sb2's valence shell holds 1.80 s and 2.52 p electrons, of which the p orbital along the axis of Vzz holds 1.01 electrons, and the two across it 0.76 each on average. These counts move charge from anions to cations, so they compare only between sites with like neighbours, and to about 0.03 electron. In our tests such counts followed large changes of a gradient, but not always those of about 10%. In a few test crystals an s electron was worth about −19 mm/s of shift, and a p electron +1.", "The remaining notes are on the crystal's structure and ground state.", "Another structure of this formula, a measured one (COD 9009503) in space group Pnma, lies 28 meV per atom below the crystal."]}, "run_times": {"this_property": ["r²SCAN single point with electric field gradients (16 atoms, 120 k-points): 33 s on 16 vCPUs (Intel Xeon).", "r²SCAN single point (16 atoms, 120 k-points): 15 s on 16 vCPUs (AMD EPYC).", "Together these used 13 vCPU-minutes."]}}